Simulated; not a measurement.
{"formula": "Ba3BiN", "space_group": "P6_3/mmc", "property": "Raman spectrum", "method": {"name": "harmonic modes at Γ, from force constants by displacements in r²SCAN+rVV10, and Born charges and Raman tensors by perturbation theory in r²SCAN, with Placzek's formula for a powder's areas at 532 nm and 300 K, off resonance", "program": "The DFT code, with our own scripts for the modes, their symmetries and their areas", "known_error": "In our tests on 40 insulators, half of 110 measured Raman lines were met within 1.4%, and nine in ten within 7%; the line of largest area was the one that is measured strongest in 8 of 10 crystals (whose spectra we took from memory), and no efficiency was set against a measured one."}, "notes": ["Strongest means of largest area. Widths aren't calculated, and a narrow line may stand taller.", "The vibrations are calculated without spin–orbit coupling, which can shift them with such heavy atoms.", "The remaining notes are on the crystal's structure and ground state.", "Without spin–orbit coupling, the gap in r²SCAN+rVV10 of a compound of Pb, Bi or Po can be far wider than the real one, as it is in PbTe and Bi₂Te₃.", "With spin–orbit coupling a gap in r²SCAN+rVV10 is usually too narrow, so it needn't be nearer the real one than the gap without."], "caution": "Some of these results are doubtful; see the notes after them.", "values": {"lines_allowed_by_symmetry": 5, "strongest_line_cm-1": 73, "strongest_line_percent_of_area": 63, "strongest_line_efficiency_1e-9_per_cm_per_sr": 2200, "total_efficiency_1e-9_per_cm_per_sr": 3400, "lines": [{"frequency_cm-1": 49, "symmetry": "E2g", "area_percent_of_strongest": null, "kinetic_energy_and_motion": "Bi 64%, Ba 36%"}, {"frequency_cm-1": 50, "symmetry": "E1g", "area_percent_of_strongest": null, "kinetic_energy_and_motion": "Ba 100%"}, {"frequency_cm-1": 73, "symmetry": "E2g", "area_percent_of_strongest": 100, "kinetic_energy_and_motion": "Ba 64%, Bi 36%"}, {"frequency_cm-1": 103, "symmetry": "E2g", "area_percent_of_strongest": "<1", "kinetic_energy_and_motion": "Ba 99%"}, {"frequency_cm-1": 153, "symmetry": "A1g", "area_percent_of_strongest": 57, "kinetic_energy_and_motion": "Ba 100%"}], "optical_modes_by_where_symmetry_allows_them": {"Raman": "A1g + E1g + 3E2g", "infrared": "2A2u + 3E1u", "neither Raman nor infrared": "A2g + 2B1g + B1u + 2B2u + 2E2u"}, "mean_electronic_permittivity": 9.73}, "structure": {"cell": {"a": 7.616, "c": 6.668}, "sites": [["Ba", "6h", 0.8413, 0.6826, 0.25], ["Bi", "2c", "1/3", "2/3", 0.25], ["N", "2a", 0, 0, 0]], "relaxed_in": "r²SCAN+rVV10", "starting_structure": "a calculated one from the Materials Project"}, "ground_state": {"method": "r²SCAN+rVV10", "program": "dft", "energy_above_hull_meV_per_atom": 0, "magnetic_order": "none"}, "notes_on_the_results": {"notes": ["Its lines under 50 cm⁻¹ aren't counted among the strongest, in the shares or in the efficiencies. They lie close to the laser's own line, and their areas go nearly as the inverse square of an unsure frequency. As calculated, and in percent of the strongest line above 50 cm⁻¹, those areas are 103 at 49 and 217 at 50 cm⁻¹.", "With a least direct gap of only 1.06 eV in r²SCAN+rVV10, the Raman strengths are rough, and in our test a gap of 1.2 eV gave ZnO the wrong strongest line. They grow fast as a gap narrows, so any error in the gap shows in them, and a laser of 2.33 eV that is near the real gap, or above it, gives other strengths, by resonance.", "A separate calculation of its harmonic spectrum, by frozen waves, found no imaginary mode at its own wavevectors.", "The remaining notes are on the crystal's structure and ground state.", "Learned potentials relaxed some other structures of this formula and put them higher, and DFT didn't calculate them, so one may still be lower."]}, "run_times": {"this_property": ["r²SCAN+rVV10 finite-difference Γ-point phonons with their ground state (10 atoms, 80 k-points): 38 s on 16 vCPUs (AMD EPYC).", "r²SCAN DFPT permittivity and Born charges with their ground state (10 atoms, 80 k-points, 252-point k-mesh for the density and further k-points of its own for the field's response): 51 s on 16 vCPUs (AMD EPYC).", "r²SCAN DFPT Raman tensors and χ⁽²⁾ with their ground state (10 atoms, 36 k-points, 576-point k-mesh for the density and further k-points of its own for the field's response): 11 min on 16 vCPUs (AMD EPYC).", "Together these used 3.3 vCPU-hours."]}}